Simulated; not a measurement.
{"conductor": "Al (fcc)", "boundary": "Σ41 (910)[001] symmetric tilt boundary", "disorientation_deg": 12.7, "series": ["The resistance of grain boundaries in Al (fcc): symmetric tilt about [001]", "The resistance of the Σ41 (910)[001] symmetric tilt boundary in cubic conductors"], "method": "Landauer transmission at zero bias between two semi-infinite perfect crystals, from plane-wave PAW DFT in our DFT code, in r²SCAN, PBEsol and LAK (the meta-GGA of Lebeda, Aschebrock and Kümmel), all on one structure. The junction's potential comes from a slab of 254 atoms, with about 15 Å or more of each crystal, k-points that span 38 Å or more, a Gaussian smearing of 0.1 eV and no search for lower electronic states. Each crystal's potential comes from a bulk run of its own. The plane waves fade out smoothly around 300 eV in r²SCAN, 300 eV in PBEsol and 570 eV in LAK. The conductance per area, G, is averaged over the electrons' energies at 300 K, with the atoms at rest, and is summed over 313 inequivalent k-points in r²SCAN, which the program refined. With G₁ and G₂ the perfect crystals' ballistic conductances, the specific resistance is 1/G − (1/G₁ + 1/G₂)/2, a formula that takes the arriving electrons' directions to be randomised. 1 fΩ m² is 10⁻¹⁵ Ω m². In r²SCAN, PBEsol and LAK we left out the program's second self-consistent run, at 300 K and on refined k-points.", "structure_found_by": "The clean boundary is flat, ordered and at 0 K. 2,153 trials on interatomic potentials, ranked by the learned potential PET-MAD, proposed its forms. r²SCAN relaxed the best in a periodic bicrystal, whose boundaries are about 14 Å apart, and this is the lowest that ended soundly, or the simplest that ties with it. It was then set between two perfect crystals at r²SCAN's lattice, which were held at the offset of that bicrystal's grains, and r²SCAN relaxed the 26 Å between them again, in a slab with about 7 Å or more of each.", "tests": "On 15 ordered grain boundaries in 11 conductors, 25 Å of each crystal in the slab changed the resistance by at most 0.5%. Relaxing a region about 10 Å thicker around each of those boundaries changed its resistance by at most 2%. As a second code, SIESTA with TBtrans repeated 200 of our smaller ordered boundaries in PBEsol, on the same structures and by the same formula. Of those, 95 had a guest, and 183 were drawn at random. It gave no result on 2 more. Our DFT code's whole resistance differed from SIESTA's by a median 1.3%, and by at most 20%.", "lab_check": "This method missed its lab check. As a share of what measured polycrystals show for each boundary crossed, which is itself uncertain by up to twofold, the median resistance of clean coincidence boundaries was about 90% in Al, 20% in Cu and 20% in Ni. Against less certain measurements it was about 50% in Au and 80% in Mo. Aluminium's coherent twin resisted 9 times as much as in its one measurement, in each of two programs. Earlier studies by this method missed too, as real boundaries in bulk metals resisted more than the calculated ones.", "results": {"r²SCAN": {"specific_resistance_fOhm_m2": 0.197, "conductance_per_fOhm_m2": 1.136, "perfect_crystal's_ballistic_conductance_per_fOhm_m2": 1.46, "percent_of_channels_reflected": 22.4, "program's_estimate_of_the_k_sum's_error_in_the_conductance_percent": 0.7}, "PBEsol": {"specific_resistance_fOhm_m2": 0.186, "conductance_per_fOhm_m2": 1.197, "perfect_crystal's_ballistic_conductance_per_fOhm_m2": 1.54, "percent_of_channels_reflected": 22.2, "program's_estimate_of_the_k_sum's_error_in_the_conductance_percent": 0.7}, "LAK": {"specific_resistance_fOhm_m2": 0.197, "conductance_per_fOhm_m2": 1.12, "perfect_crystal's_ballistic_conductance_per_fOhm_m2": 1.44, "percent_of_channels_reflected": 22.0, "program's_estimate_of_the_k_sum's_error_in_the_conductance_percent": 0.6}}, "range_across_methods_as_percent_of_their_mean": 5.8, "resistivity_that_one_such_boundary_across_a_line_every_10_nm_would_add_uOhm_cm": {"r²SCAN": 1.97, "PBEsol": 1.86, "LAK": 1.97}, "copper_calculated_likewise": {"boundary": "Σ41 (910)[001] symmetric tilt boundary", "specific_resistance_fOhm_m2": {"r²SCAN": 0.072, "PBEsol": 0.0709, "LAK": 0.0744}, "this_boundary's_over_that": {"r²SCAN": 2.7, "PBEsol": 2.6, "LAK": 2.6}}, "the_boundary": {"about": "In r²SCAN, for the clean boundary in the periodic bicrystal. A bond joins atoms within 3.41 Å. An atom is disturbed if its neighbours lie, as a root mean square, over a tenth of the shortest bond from their places in either grain. The grains are distorted even in their middles, so the bicrystal's two boundaries interact. ", "lattice_constants_A": [3.995, 3.995, 3.995], "energy_J_m2": 0.576, "excess_volume_A3_per_A2": 0.29, "repeat's_area_A2": 72.2, "the_boundary's_plane_is": "no mirror or glide plane", "disturbed_atoms_per_nm2": 18.0, "net_bonds_missing_per_nm2": 9.7, "shortest_distances_A": {"bicrystal": {"Al–Al": 2.61}, "bulk": {"Al–Al": 2.82}}}, "its_electrons": {"method": "r²SCAN", "percent_reflected_at_0.15_eV_below_the_Fermi_level_at_it_and_0.15_eV_above": [20, 23, 24]}, "structure": {"repeat_in_the_plane_A": [[3.9947, 0.0, 0.0], [0.0, 18.0866, 0.0]], "lower_crystal": {"fills_the_heights_below_A": 1.169, "vectors_A": [[-3.9947, 0.0, 0.0], [0.0, -18.0866, 0.0], [1.9973, -1.9851, 0.2206]], "atoms_A": [["Al", 0.999, 10.028, 7.235]]}, "atoms_between_A": [["Al", 2.996, 9.356, 1.288], ["Al", 0.999, 7.365, 1.513], ["Al", 2.996, 5.38, 1.733], ["Al", 0.999, 3.402, 1.951], ["Al", 2.996, 1.428, 2.167], ["Al", 0.999, 17.54, 2.38], ["Al", 2.996, 15.556, 2.594], ["Al", 0.999, 13.567, 2.808], ["Al", 2.996, 11.564, 3.024], ["Al", 0.999, 9.567, 3.252], ["Al", 2.996, 7.571, 3.488], ["Al", 0.999, 5.589, 3.72], ["Al", 2.996, 3.62, 3.949], ["Al", 0.999, 1.658, 4.162], ["Al", 2.996, 17.777, 4.363], ["Al", 0.999, 15.798, 4.564], ["Al", 2.996, 13.8, 4.767], ["Al", 0.999, 11.787, 4.979], ["Al", 2.996, 9.779, 5.209], ["Al", 0.999, 7.776, 5.461], ["Al", 2.996, 5.793, 5.72], ["Al", 0.999, 3.834, 5.961], ["Al", 2.996, 1.887, 6.18], ["Al", 0.999, 18.017, 6.365], ["Al", 2.996, 16.037, 6.541], ["Al", 0.999, 14.03, 6.721], ["Al", 2.996, 12.006, 6.924], ["Al", 0.999, 9.986, 7.163], ["Al", 2.996, 7.971, 7.447], ["Al", 0.999, 5.986, 7.736], ["Al", 2.996, 4.044, 8.016], ["Al", 0.999, 2.115, 8.235], ["Al", 2.996, 0.172, 8.393], ["Al", 0.999, 16.281, 8.52], ["Al", 2.996, 14.27, 8.666], ["Al", 0.999, 12.235, 8.848], ["Al", 2.996, 10.198, 9.091], ["Al", 0.999, 8.169, 9.41], ["Al", 2.996, 6.178, 9.792], ["Al", 0.999, 4.255, 10.096], ["Al", 2.996, 2.362, 10.337], ["Al", 0.999, 0.404, 10.444], ["Al", 2.996, 16.509, 10.52], ["Al", 0.999, 14.512, 10.6], ["Al", 2.996, 12.464, 10.749], ["Al", 0.999, 10.421, 10.985], ["Al", 2.996, 8.362, 11.377], ["Al", 0.999, 6.367, 11.854], ["Al", 2.996, 4.544, 12.351], ["Al", 0.999, 2.582, 12.443], ["Al", 2.996, 0.586, 12.499], ["Al", 0.999, 16.678, 12.532], ["Al", 2.996, 14.692, 12.566], ["Al", 0.999, 12.72, 12.612], ["Al", 2.996, 10.618, 12.83], ["Al", 0.999, 8.552, 13.288], ["Al", 0.999, 4.8, 14.505], ["Al", 0.999, 10.906, 14.54], ["Al", 2.996, 12.81, 14.544], ["Al", 0.999, 0.673, 14.543], ["Al", 2.996, 2.711, 14.54], ["Al", 2.996, 16.747, 14.545], ["Al", 0.999, 14.763, 14.546], ["Al", 2.996, 6.828, 14.947], ["Al", 0.999, 8.662, 15.899], ["Al", 2.996, 10.667, 16.284], ["Al", 0.999, 12.731, 16.479], ["Al", 2.996, 14.702, 16.525], ["Al", 0.999, 16.689, 16.555], ["Al", 2.996, 0.596, 16.587], ["Al", 0.999, 2.593, 16.634], ["Al", 2.996, 4.533, 16.754], ["Al", 0.999, 6.379, 17.199], ["Al", 2.996, 8.377, 17.732], ["Al", 0.999, 10.45, 18.137], ["Al", 2.996, 12.487, 18.358], ["Al", 0.999, 14.526, 18.493], ["Al", 2.996, 16.522, 18.57], ["Al", 0.999, 0.418, 18.646], ["Al", 2.996, 2.374, 18.756], ["Al", 0.999, 4.277, 18.975], ["Al", 2.996, 6.194, 19.313], ["Al", 0.999, 8.183, 19.683], ["Al", 2.996, 10.213, 20.012], ["Al", 0.999, 12.257, 20.258], ["Al", 2.996, 14.29, 20.433], ["Al", 0.999, 16.3, 20.57], ["Al", 2.996, 0.191, 20.694], ["Al", 0.999, 2.135, 20.854], ["Al", 2.996, 4.061, 21.077], ["Al", 0.999, 6.005, 21.354], ["Al", 2.996, 7.989, 21.652], ["Al", 0.999, 10.003, 21.939], ["Al", 2.996, 12.024, 22.177], ["Al", 0.999, 14.049, 22.377], ["Al", 2.996, 16.057, 22.552], ["Al", 0.999, 18.038, 22.724], ["Al", 2.996, 1.908, 22.912], ["Al", 0.999, 3.855, 23.13], ["Al", 2.996, 5.813, 23.374], ["Al", 0.999, 7.793, 23.634], ["Al", 2.996, 9.793, 23.888], ["Al", 0.999, 11.802, 24.119], ["Al", 2.996, 13.814, 24.328], ["Al", 0.999, 15.815, 24.528], ["Al", 2.996, 17.798, 24.725], ["Al", 0.999, 1.678, 24.929], ["Al", 2.996, 3.641, 25.145], ["Al", 0.999, 5.61, 25.374], ["Al", 2.996, 7.592, 25.612], ["Al", 0.999, 9.585, 25.846], ["Al", 2.996, 11.581, 26.07], ["Al", 0.999, 13.581, 26.283], ["Al", 2.996, 15.573, 26.497], ["Al", 0.999, 17.558, 26.71], ["Al", 2.996, 1.447, 26.923], ["Al", 0.999, 3.422, 27.139], ["Al", 2.996, 5.404, 27.359]], "upper_crystal": {"fills_the_heights_above_A": 27.484, "vectors_A": [[3.9947, 0.0, 0.0], [0.0, 18.0866, 0.0], [-1.9973, 1.9851, 0.2206]], "atoms_A": [["Al", 2.996, 8.058, 21.639]]}}, "run_times": ["r²SCAN relaxation between two leads, in our DFT code (182 atoms): 11 s on one H100.", "r²SCAN transmission in our DFT code (254 atoms): 114 s on one H100.", "PBEsol transmission in our DFT code (254 atoms): 122 s on one H100.", "LAK transmission in our DFT code (254 atoms): 215 s on one H100."]}